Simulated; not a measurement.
{"series": "Selective deposition: a molecule's loss from a layer of EtSH [ethanethiol] on bare Ru(0001), by each co-reactant", "what_changes": "the co-reactant", "about": "These values are gathered from the members' own records, and the series may have further members that aren't given here. A pair of members is compared in the methods that have both. The methods disagree on it if two put it in opposite orders, each by more than any stated margin, and it's otherwise too close to tell if one is within that margin. Signs are counted likewise. A percentage is null where the mean size is within the margin. Agreement between methods doesn't show that they're right.", "quantities": [{"quantity": "the fastest reaction's effective free-energy barrier G at 250 °C and 10 Pa, in eV, such that its rate for a site is (kT/h) exp(−G/kT)", "methods_and_checks": ["Each member is the first loss from one small, full layer, of a molecule from its better-held half (or of the nearest pairs, for a disulfide). A molecule's going back as it came is left out of the losses by heat. Which sorts were searched depends on what lies near those molecules, such as a proton of the face's, so a difference between members may be their packings' doing. A lower path, or another reaction altogether, may exist. Plane-wave PAW DFT on slabs in the DFT code. Learned potentials proposed the structures, r²SCAN+rVV10 converged them, and any other method is a single point on those. Energies have no zero-point terms. The fastest of the searched reactions is taken for each member, by transition-state theory at 250 °C and 10 Pa, so its sort can change along the series. No rate can exceed the gas's collisions with a site. A star marks what is bound to the surface, and an amorphous face is one small patch, whose sites may not be typical. A product can fall back until its by-product leaves, or until a further step uses it up, which is assumed to take a second. An H atom that splits off an arriving molecule on a metal is assumed not to return. This method's transition states missed our check against measurements: r²SCAN+rVV10 put 18 of 19, mostly of small molecules on silicon and metals, lower against the gas than experiments do, and was off by 0.38 eV on average (76% of their mean size, or 3.7 decades in a rate at 250 °C), and rev-vdW-DF2 by 0.30 eV (59%). A second check judged r²SCAN+rVV10's mean errors by pass marks that we fixed beforehand. Its measurements are mostly of small molecules, and its desorptions mostly of weakly bound ones, near 200 K. The 55 free-energy barriers to desorption from metals were 22% off, mostly too high, which passes, but is no better than guessing one value for all (rev-vdW-DF2 was 30% off, mostly too low, and misses). Without Au and Ag r²SCAN+rVV10's error is 32%, which would miss. The 31 on bare oxides and graphite were 18% off, which passes (rev-vdW-DF2 was 29% off, and misses). The 20 prefactors of desorption were 1.5 decades off, mostly too high, which only just passes, but is no better than guessing one value for all. The 16 free-energy barriers to a first reaction on metals were 26% off, mostly too low, which misses (rev-vdW-DF2 was 26% off, mostly too low, and misses). The 14 free-energy barriers to a layer's decomposition on metals were 51% off, mostly too high, which misses, and is no better than guessing one value for all (rev-vdW-DF2 was 50% off, and misses). The worst was four times too high, in a perfect layer that left its fragments no free site, and 3 more layers gave no value. The 10 chances that a precursor reacts at a collision were 4.2 decades off, too high in 8, which misses, and is no better than guessing one value for all (rev-vdW-DF2 was 4.0 decades off, too high in 8, and misses). About half of those references are our estimates from the dose that saturates a face, whereas the calculation is for its best site. The 12 chances that H₂ or CH₄ reacts at a collision with a metal were 1.6 decades off, too high in 12, which passes (rev-vdW-DF2 was 1.0 decades off, too high in 10, and passes). The 43 full layers' densities were 27% off, which misses. On metals the outcome was right for 42 of 43 molecules that react on heating, and 18 of 27 that leave whole, which misses. Another 5 of its slowest cases hadn't ended. No rate was checked for a precursor of Mo, Ru or Hf, on a native oxide, or for any precursor on a layer. These are calculated steps on ideal slabs, and no forecast of whether or where a film grows, even where the methods agree. A rule that we built on such steps called 22 of 50 published cases of selective deposition rightly (44%), where always saying “no selectivity” gets 25."], "members": [{"member": "H₂ [hydrogen]", "note": "C₂H₅S* + H₂ → EtSH + H*. In r²SCAN+rVV10 that rate is 10^-4.1 s⁻¹. Its cell is the wider one. The layer is crowded, in that its weakest molecule gains 1.5 eV less than a lone one in r²SCAN+rVV10. Any one molecule's loss can relieve that, so a fast loss may only thin the layer.", "r²SCAN+rVV10": 1.78, "rev-vdW-DF2": 1.82, "optB88-vdW": 1.83}, {"member": "H₂O [water]", "note": "C₂H₅S* + H₂O → EtSH + OH*. The path rises to its products with no saddle. In r²SCAN+rVV10 that rate is 10^-6.0 s⁻¹. Its cell is the wider one. The layer is crowded, in that its weakest molecule gains 1.5 eV less than a lone one in r²SCAN+rVV10. Any one molecule's loss can relieve that, so a fast loss may only thin the layer.", "r²SCAN+rVV10": 1.97, "rev-vdW-DF2": 2.08, "optB88-vdW": 1.99}], "agreement": {"margin": 0.05, "all methods": {"on_each_member's_sign": {"agree": 2, "disagree": 0}, "on_each_pair's_order": {"agree": 1, "disagree": 0}}, "rev-vdW-DF2 against r²SCAN+rVV10": {"on_each_member's_sign": {"agree": 2, "disagree": 0}, "on_each_pair's_order": {"agree": 1, "disagree": 0}, "mean_difference": 0.075, "mean_absolute_difference_as_percent_of_the_mean_size": 4.0, "mean_absolute_difference_in_changes_between_members_as_percent_of_their_mean_size": 36.8}, "optB88-vdW against r²SCAN+rVV10": {"on_each_member's_sign": {"agree": 2, "disagree": 0}, "on_each_pair's_order": {"agree": 1, "disagree": 0}, "mean_difference": 0.035, "mean_absolute_difference_as_percent_of_the_mean_size": 1.9, "mean_absolute_difference_in_changes_between_members_as_percent_of_their_mean_size": 15.8}}}]}